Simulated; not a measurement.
{"formula": "Tl2CeGeSe4", "space_group": "P2/m", "property": "band gap", "method": {"name": "HSE06, without phonons or spin–orbit coupling, but for the values that name the coupling", "program": "dft", "known_error": "In our three tests on gaps that end in an empty f level, HSE06 without spin–orbit coupling lay 0 to 1.1 eV above the measured optical gap."}, "notes": ["The change that spin–orbit coupling makes to the gap is from HSE06 made self-consistent with it.", "Coordinates of k are in the reciprocal axes of the conventional cell.", "The remaining notes are on the crystal's structure and ground state.", "r²SCAN leaves the 4f electron of trivalent Ce at the Fermi level, which can make an insulator a metal. A partly filled 4f shell has several states in r²SCAN, and a calculation can end in one that is up to 0.1 eV per atom above the lowest.", "The ground state's two gaps alone don't show whether spin–orbit coupling has inverted the bands."], "caution": "The crystal's structure or ground state is in some doubt; see the notes after the results.", "structure": {"cell": {"a": 7.188, "b": 4.175, "c": 7.854, "beta": 107.42}, "sites": [["Tl", "1a", 0, 0, 0], ["Tl", "1e", 0.5, 0.5, 0], ["Ce", "1f", 0, 0.5, 0.5], ["Ge", "1g", 0.5, 0, 0.5], ["Se", "2m", 0.2386, 0, 0.7054], ["Se", "2n", 0.2648, 0.5, 0.2986]], "relaxed_in": "r²SCAN+rVV10", "starting_structure": "a calculated one from the Alexandria database"}, "values": {"band_gap_eV": 0.86, "gap_type": "indirect, but nearly direct", "valence_top_at": "zone-boundary point k = (0, 0.5, 0)", "conduction_bottom_at": "zone-boundary point k = (0.5, 0.5, −0.5)", "least_direct_gap_eV": 0.88, "least_direct_gap_at": "zone-boundary point k = (0, 0.5, 0)", "band_gap_with_spin_orbit_eV": 0.76, "gap_type_with_spin_orbit": "direct, or nearly so", "least_direct_gap_with_spin_orbit_eV": 0.76}, "ground_state": {"method": "r²SCAN+rVV10", "program": "dft", "energy_above_hull_meV_per_atom": 74, "band_gap_eV": 0.34, "band_gap_with_spin_orbit_eV": 0.21, "magnetic_order": "none"}, "notes_on_the_results": {"notes": ["The remaining notes are on the crystal's structure and ground state.", "Its Ce comes out tetravalent, with no moment, which is doubtful in a compound without N, O, F or Cl: in our tests Ce was trivalent in all 30 such compounds that had a gap and a measured structure, though most of their formulas ask for that. So the real crystal, if it exists, may have moments on Ce, and then a narrower gap or none, whatever the method's usual error."]}, "run_times": {"this_property": ["HSE06 single point with band energies, 3 runs (8 atoms): from 2.1 min (45 k-points, bands at 9 k-points) to 3.0 min (72 k-points, bands at 6 k-points) on 16 vCPUs, summing to 7.8 min.", "HSE06 single point, 3 runs (8 atoms): from 21 s (30 k-points) to 82 s (72 k-points) on 16 vCPUs, summing to 2.5 min.", "HSE06+SOC single point with band energies, 2 runs (8 atoms, 45 k-points): 10 min (bands at 7 k-points) and 15 min (bands at 2 k-points) on 16 vCPUs.", "Together these used 9.5 vCPU-hours."]}}